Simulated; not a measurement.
{"formula": "CdZnO2", "space_group": "Pna2_1", "property": "elastic stiffness", "method": {"name": "r²SCAN, from the stresses under strains of about 1% with the atoms relaxed, at 0 K", "program": "dft", "known_error": "In our tests of r²SCAN on semiconductors and insulators without moments, the bulk modulus was typically 6% from the measured one (167 crystals), and the shear modulus 4%, mostly too high (57)."}, "notes": ["The constants are the independent ones, in Voigt's notation, with x along a and y in the plane of a and b.", "The first three moduli are a polycrystal's, as Hill's means of Reuss's and Voigt's bounds, and they give the sound speeds and the Debye temperature. The hydrostatic bulk modulus is a single crystal's, in the limit of zero pressure. The minimum conductivity is Cahill's estimate of what vibrations alone would carry in the same solid fully disordered, at high temperature, and isn't the crystal's.", "An elastically stable crystal can still have unstable vibrations.", "The remaining notes are on the crystal's structure and ground state.", "The gap of an oxide of Zn, Cd, In or tetravalent Sn in r²SCAN is often half the real one."], "caution": "The crystal's structure or ground state is in some doubt; see the notes after the results.", "structure": {"cell": {"a": 5.896, "b": 6.891, "c": 5.452}, "sites": [["Cd", "4a", 0.0898, 0.1229, 0], ["Zn", "4a", 0.0765, 0.6266, 0.0028], ["O", "4a", 0.0614, 0.6076, 0.3634], ["O", "4a", 0.1004, 0.1423, 0.4069]], "relaxed_in": "r²SCAN", "starting_structure": "a calculated one from the Alexandria database"}, "values": {"bulk_modulus_GPa": 127, "shear_modulus_GPa": 26.9, "young_modulus_GPa": 75.4, "poisson_ratio": 0.4, "elastically_stable": true, "elastic_constants_GPa": {"C11": 163, "C12": 118, "C13": 101, "C22": 169, "C23": 109, "C33": 160, "C44": 27.7, "C55": 25.0, "C66": 27.5}, "density_g_per_cm3": 6.29, "hydrostatic_bulk_modulus_GPa": 127, "bulk_modulus_bounds_GPa": [127, 127], "shear_modulus_bounds_GPa": [26.8, 27.0], "universal_anisotropy_index": 0.05, "bulk_over_shear_modulus": 4.73, "young_moduli_along_x_y_z_GPa": [73.2, 70.8, 82.7], "linear_compressibilities_along_x_y_z_per_TPa": [2.78, 1.92, 3.19], "longitudinal_sound_speed_km_per_s": 5.09, "transverse_sound_speed_km_per_s": 2.07, "mean_sound_speed_km_per_s": 2.34, "debye_temperature_K": 290, "minimum_lattice_thermal_conductivity_W_per_m_K": 0.89}, "ground_state": {"method": "r²SCAN", "program": "dft", "energy_above_hull_meV_per_atom": 41, "magnetic_order": "none"}, "notes_on_the_results": {"notes": ["The remaining notes are on the crystal's structure and ground state.", "Learned potentials relaxed some other structures of this formula and put them higher, and DFT didn't calculate them, so one may still be lower."]}, "run_times": {"this_property": ["r²SCAN relaxation in a fixed cell for the elastic constants, 6 runs (16 atoms, 1,560 k-points, 5 steps): 6.7 to 7.4 min each on 16 vCPUs (AMD EPYC), summing to 42 min."]}}